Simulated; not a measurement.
{"material": "amorphous SiO₂/largely crystalline HfO₂ with an oxide layer of 75% Be and 25% Sr", "family": "dipole layers between amorphous silica and largely crystalline hafnia", "design": {"dopant": "Be", "codopant": "Sr", "share": 25}, "added_cations_1e14_per_cm2": {"Be": 5.44, "Sr": 1.81}, "method": "Learned potentials made this structure. NEP89 quenched the two films, and PET-MAD relaxed them, and then, with every mass set to 25 u, melted the middle of the stack at 5000 K, held it at 3200 K for 4.5 ps, cooled it to 1400 K in 9 ps and then to 100 K, and relaxed it. r²SCAN at 500 eV (PAW, Γ point, dipole correction) then relaxed it for up to 12 steps, towards 0.12 eV/Å. Atoms tagged 0 stayed where the potentials put them, and those tagged 2 moved as one body. The undoped stacks' and crystalline oxides' values were calculated beforehand in the DFT code, with the same PAW files. A threshold shift is the vacuum step of a blank, which is the same stack with a layer of HfO₂, less this stack's.", "check_against_measurements": "This method missed its check: for six elements, differences between mean shifts were 0.32 V off, where 0.25 was allowed and predicting no change gives 0.44. That supports a large change's direction, and not its size. The other quantities are unchecked. No measured shift was compared for Be. Measured with Sr alone, in other stacks: the most negative of five caps of unknown dose (Kirsch et al., Applied Physics Letters, 2008), whose shifts were 0.25 to 0.6 V in size (Sivasubramani et al., VLSI Symposium 2007).", "limits": "There is no silicon channel, gate metal or fixed charge, and the layer was put at the interface by hand. The potentials have no explicit long-range electrostatics. PET-MAD's energies favour large dipoles more than r²SCAN's do, so it probably exaggerates differences between layers. The slab's free faces can set its gap. The melt's height is fixed by an assumed volume for each oxide, which the added thickness mostly repeats.", "note": "This is one small glass. Its step scatters from glass to glass by 0.6 to 1.2 V, depending on the layer, so only the mean of many is a prediction. A state's shares are as the DFT code divides it among the atoms, and another division would give other shares.", "zero_of_the_shifts": "The blank only adds HfO₂ to HfO₂, which should shift nothing, yet its vacuum step lies 0.26 ± 0.05 V from that of the stack with no layer, for an unknown cause. So the zero of these shifts is unsure by about that much, and those from the blank were mostly more negative than the measured ones.", "threshold_shift_of_all_cells_V": {"mean": -0.321, "standard_error": 0.072, "cells": 128, "mean_from_the_stack_with_no_layer": -0.056}, "r2SCAN": {"vacuum_step_hafnia_less_silica_eV": -0.711, "slab_gap_eV": 4.309, "highest_filled_state_shares": {"O": 0.94, "Si": 0.0, "Hf": 0.05, "Be": 0.01, "Sr": 0.0}, "lowest_empty_state_shares": {"O": 0.39, "Si": 0.0, "Hf": 0.61, "Be": 0.0, "Sr": 0.0}, "threshold_shift_V": -0.64, "largest_force_left_eV_per_angstrom": 0.083, "dopants": {"Be": {"effective_coordination_number": 2.91, "oxygen_bond_angstrom": 1.542, "share_of_its_oxygens_on_Si": 0.4, "share_of_its_oxygens_on_Hf": 0.67}, "Sr": {"effective_coordination_number": 6.03, "oxygen_bond_angstrom": 2.589, "share_of_its_oxygens_on_Si": 0.5, "share_of_its_oxygens_on_Hf": 0.5}}, "Si_O_Si_bridges": 45, "oxygens_on_one_Si": 6, "O_O_bonds": 0}, "structure_from_the_learned_potentials": {"cell_angstrom": [10.5, 10.5, 28.0], "elements": "O O O O Si O O Si O Si O Si O O O O O Si Si O O Si Si Si O Si O O O Si O O O Si Si O O O Si O Si O O Si O Si O O Si O O O O O Si O O O O O O Si O Si Si O O O Si O O Si O O Hf O O O O O Hf O Hf Hf O O O Hf Hf O Hf Hf O O Hf Hf O O O O O O O O O Hf O O Hf Hf O O O O O O O Hf O O O Hf Hf Hf O Hf Hf O O O Hf O O O Hf O O O Hf O Hf O Hf O O Be O O O O Be Sr Be Be O Be Be O Sr O", "tags": "1110101011001110101010100111111101010000011100000000000110011100111100011122121222121121222221111111221212212122121121211121112222122112211121221111111111111111", "positions_angstrom": [[3.749, 5.009, 11.962], [7.705, 8.16, 9.878], [7.463, 6.538, 15.205], [5.884, 2.443, 5.612], [0.282, 2.679, 11.292], [0.564, 1.267, 5.527], [9.493, 2.014, 12.053], [8.22, 1.629, 8.412], [10.417, 6.291, 11.511], [4.35, 4.972, 10.452], [4.979, 0.571, 7.378], [3.121, 4.092, 7.795], [7.96, 10.438, 11.186], [0.412, 8.488, 10.081], [7.419, 9.279, 15.037], [8.508, 2.124, 5.373], [9.18, 8.414, 12.128], [9.2, 8.319, 5.989], [1.436, 7.748, 9.055], [8.0, 7.351, 5.383], [5.674, 1.046, 9.843], [5.835, 0.018, 8.631], [7.803, 8.852, 11.377], [1.862, 1.843, 8.889], [3.276, 1.653, 5.743], [4.418, 7.689, 9.182], [8.252, 2.136, 9.915], [3.321, 4.875, 9.207], [10.407, 4.005, 10.39], [4.464, 4.606, 13.465], [8.915, 5.959, 9.305], [1.0, 6.175, 9.118], [7.012, 6.582, 7.66], [10.294, 5.555, 10.056], [3.934, 6.487, 6.282], [2.922, 8.013, 9.771], [9.583, 1.3, 7.609], [5.411, 6.386, 5.588], [4.66, 1.943, 6.562], [0.157, 7.94, 5.34], [6.974, 6.236, 6.059], [1.342, 8.218, 12.56], [3.233, 1.918, 9.712], [8.103, 1.518, 11.409], [1.915, 0.639, 7.798], [9.534, 1.0, 6.006], [1.792, 3.168, 7.927], [2.84, 7.321, 5.423], [8.152, 7.243, 8.621], [7.395, 0.229, 8.224], [2.162, 9.77, 5.537], [4.149, 7.168, 7.724], [7.429, 4.682, 5.741], [3.195, 5.057, 6.507], [1.643, 8.293, 5.92], [4.377, 1.436, 11.97], [4.999, 6.512, 10.195], [9.048, 9.944, 5.738], [7.467, 2.858, 7.654], [6.559, 8.53, 12.336], [5.196, 3.58, 10.438], [5.505, 1.7, 13.12], [4.41, 3.12, 7.651], [1.981, 0.748, 6.152], [4.608, 2.043, 10.498], [0.761, 1.688, 10.059], [5.309, 9.042, 9.103], [1.251, 2.976, 12.515], [7.337, 3.072, 6.046], [9.196, 7.953, 7.592], [1.437, 8.235, 7.517], [0.12, 7.923, 11.603], [2.063, 1.33, 17.576], [0.721, 1.642, 15.016], [2.316, 0.774, 22.232], [0.563, 7.172, 22.656], [5.786, 3.265, 17.155], [2.319, 10.02, 20.648], [7.263, 0.788, 18.301], [5.817, 10.028, 20.644], [9.315, 0.775, 22.23], [5.816, 7.501, 20.845], [9.106, 10.241, 18.549], [5.816, 0.778, 22.228], [7.295, 6.089, 18.098], [7.589, 1.551, 15.446], [5.816, 2.251, 20.838], [7.75, 2.379, 17.131], [7.567, 8.614, 21.128], [7.567, 4.732, 22.601], [5.816, 6.027, 22.233], [0.568, 3.36, 21.13], [4.067, 4.731, 22.604], [5.714, 0.369, 14.013], [7.654, 7.771, 16.724], [0.604, 2.569, 16.676], [4.18, 5.903, 18.126], [9.494, 6.545, 17.038], [1.234, 6.464, 18.21], [4.91, 3.062, 13.805], [0.566, 4.73, 22.601], [9.317, 7.496, 20.835], [0.579, 9.272, 18.878], [7.569, 7.174, 22.655], [7.556, 8.859, 18.99], [7.567, 3.364, 21.127], [2.316, 7.493, 20.842], [5.752, 8.471, 17.081], [4.065, 8.612, 21.132], [9.253, 5.007, 18.39], [7.566, 9.982, 22.603], [0.565, 9.98, 22.598], [7.695, 3.67, 18.983], [2.316, 2.243, 20.84], [4.678, 0.344, 16.666], [4.04, 8.846, 19.096], [4.064, 7.173, 22.66], [5.791, 4.855, 18.508], [9.317, 2.246, 20.84], [9.3, 9.068, 16.97], [4.01, 3.516, 19.064], [2.453, 4.994, 18.542], [4.066, 3.364, 21.13], [4.181, 9.106, 15.76], [0.704, 7.625, 15.103], [2.516, 10.111, 18.581], [2.316, 6.024, 22.233], [5.816, 4.779, 20.646], [4.066, 1.923, 22.656], [4.068, 9.981, 22.605], [4.001, 2.168, 17.496], [7.565, 1.925, 22.653], [9.314, 10.024, 20.645], [2.49, 8.88, 16.947], [5.709, 9.93, 18.517], [9.317, 4.773, 20.644], [0.566, 1.921, 22.659], [0.537, 3.859, 18.846], [0.558, 7.934, 17.045], [2.57, 3.752, 16.831], [9.316, 6.026, 22.227], [9.235, 3.82, 16.757], [0.567, 8.609, 21.127], [2.318, 4.772, 20.649], [2.917, 9.055, 14.287], [1.541, 8.418, 14.088], [4.194, 0.891, 19.008], [5.746, 5.549, 13.424], [0.905, 4.074, 15.001], [5.302, 7.911, 14.475], [6.159, 6.567, 14.44], [3.951, 7.792, 12.46], [6.488, 8.822, 13.891], [7.039, 0.262, 14.932], [9.671, 1.435, 17.662], [2.347, 4.422, 15.377], [0.942, 2.771, 14.007], [3.384, 5.08, 14.539], [9.673, 5.725, 14.592], [6.896, 2.066, 12.327]]}, "structure_after_r2SCAN": {"cell_angstrom": [10.5, 10.5, 28.0], "elements": "O O O O Si O O Si O Si O Si O O O O O Si Si O O Si Si Si O Si O O O Si O O O Si Si O O O Si O Si O O Si O Si O O Si O O O O O Si O O O O O O Si O Si Si O O O Si O O Si O O Hf O O O O O Hf O Hf Hf O O O Hf Hf O Hf Hf O O Hf Hf O O O O O O O O O Hf O O Hf Hf O O O O O O O Hf O O O Hf Hf Hf O Hf Hf O O O Hf O O O Hf O O O Hf O Hf O Hf O O Be O O O O Be Sr Be Be O Be Be O Sr O", "tags": "1110101011001110101010100111111101010000011100000000000110011100111100011122121222121121222221111111221212212122121121211121112222122112211121221111111111111111", "positions_angstrom": [[3.963, 5.137, 11.895], [7.734, 8.215, 9.856], [7.509, 7.131, 15.248], [5.884, 2.443, 5.612], [0.34, 2.784, 11.271], [0.564, 1.267, 5.527], [9.566, 2.12, 12.047], [8.22, 1.629, 8.412], [10.554, 6.36, 11.483], [4.461, 5.012, 10.365], [4.979, 0.571, 7.378], [3.121, 4.092, 7.795], [8.189, 10.504, 11.13], [0.439, 8.54, 10.026], [7.646, 9.803, 14.761], [8.508, 2.124, 5.373], [9.234, 8.399, 12.103], [9.2, 8.319, 5.989], [1.474, 7.76, 9.046], [8.0, 7.351, 5.383], [5.646, 0.99, 9.896], [5.835, 0.018, 8.631], [7.896, 8.94, 11.329], [1.862, 1.843, 8.889], [3.276, 1.653, 5.743], [4.448, 7.698, 9.164], [8.246, 2.19, 9.9], [3.343, 4.889, 9.201], [10.399, 4.053, 10.331], [4.674, 4.973, 13.404], [8.925, 5.998, 9.341], [1.022, 6.195, 9.078], [7.012, 6.582, 7.66], [10.332, 5.608, 10.046], [3.934, 6.487, 6.282], [2.958, 8.004, 9.772], [9.583, 1.3, 7.609], [5.411, 6.386, 5.588], [4.66, 1.943, 6.562], [0.157, 7.94, 5.34], [6.974, 6.236, 6.059], [1.426, 8.385, 12.481], [3.246, 1.913, 9.706], [8.201, 1.581, 11.398], [1.915, 0.639, 7.798], [9.534, 1.0, 6.006], [1.792, 3.168, 7.927], [2.84, 7.321, 5.423], [8.152, 7.243, 8.621], [7.395, 0.229, 8.224], [2.162, 9.77, 5.537], [4.149, 7.168, 7.724], [7.429, 4.682, 5.741], [3.195, 5.057, 6.507], [1.643, 8.293, 5.92], [4.407, 1.724, 12.012], [5.121, 6.525, 10.091], [9.048, 9.944, 5.738], [7.467, 2.858, 7.654], [6.62, 8.778, 12.279], [5.278, 3.606, 10.311], [5.552, 2.008, 13.125], [4.41, 3.12, 7.651], [1.981, 0.748, 6.152], [4.631, 2.099, 10.464], [0.778, 1.731, 10.071], [5.33, 9.042, 9.064], [1.346, 3.203, 12.417], [7.337, 3.072, 6.046], [9.196, 7.953, 7.592], [1.437, 8.235, 7.517], [0.205, 7.995, 11.558], [2.15, 2.269, 17.555], [0.866, 2.283, 15.026], [2.451, 1.705, 22.06], [0.699, 8.104, 22.485], [5.902, 4.108, 16.964], [2.455, 10.952, 20.476], [7.387, 1.686, 18.198], [5.952, 10.959, 20.473], [9.45, 1.706, 22.058], [5.952, 8.432, 20.674], [9.23, 11.091, 18.38], [5.951, 1.709, 22.057], [7.415, 6.968, 18.039], [7.605, 2.089, 15.378], [5.951, 3.182, 20.667], [7.828, 3.184, 16.931], [7.702, 9.546, 20.956], [7.702, 5.663, 22.43], [5.951, 6.958, 22.061], [0.703, 4.291, 20.958], [4.203, 5.662, 22.433], [5.635, 0.754, 14.155], [7.783, 8.556, 16.637], [0.704, 3.394, 16.572], [4.334, 6.764, 17.862], [9.637, 7.379, 16.963], [1.46, 7.424, 18.065], [5.127, 3.445, 13.762], [0.702, 5.661, 22.43], [9.452, 8.427, 20.664], [0.714, 10.178, 18.699], [7.705, 8.106, 22.483], [7.672, 9.737, 18.81], [7.702, 4.296, 20.956], [2.452, 8.424, 20.67], [5.934, 9.468, 16.838], [4.2, 9.544, 20.96], [9.34, 5.822, 18.246], [7.702, 10.913, 22.431], [0.7, 10.911, 22.427], [7.801, 4.512, 18.799], [2.452, 3.174, 20.669], [4.598, 1.189, 16.587], [4.185, 9.738, 18.91], [4.199, 8.104, 22.488], [5.906, 5.706, 18.333], [9.453, 3.177, 20.669], [9.405, 9.903, 16.805], [4.149, 4.441, 18.898], [2.594, 5.905, 18.364], [4.201, 4.295, 20.958], [4.322, 9.942, 15.495], [0.829, 8.29, 15.002], [2.664, 10.991, 18.38], [2.451, 6.955, 22.062], [5.951, 5.71, 20.475], [4.201, 2.854, 22.484], [4.203, 10.913, 22.434], [4.093, 3.045, 17.371], [7.7, 2.856, 22.482], [9.449, 10.955, 20.473], [2.586, 9.802, 16.709], [5.822, 10.851, 18.349], [9.452, 5.704, 20.472], [0.701, 2.852, 22.488], [0.65, 4.778, 18.658], [0.701, 8.811, 16.888], [2.634, 4.629, 16.678], [9.451, 6.957, 22.056], [9.316, 4.65, 16.554], [0.702, 9.541, 20.956], [2.454, 5.703, 20.477], [3.054, 9.564, 14.036], [1.682, 8.92, 13.916], [4.337, 1.82, 18.901], [5.895, 6.0, 13.414], [1.012, 4.723, 14.749], [5.388, 8.404, 14.462], [6.214, 7.042, 14.488], [4.042, 7.935, 12.501], [6.628, 9.162, 13.806], [7.179, 0.752, 14.851], [9.751, 2.303, 17.516], [2.417, 5.119, 15.191], [1.065, 3.311, 13.92], [3.553, 5.584, 14.361], [9.735, 6.425, 14.561], [6.979, 2.082, 12.331]]}, "run_times": ["melt and quench of 2 cells with the learned potential PET-MAD, 64 runs (160 atoms): 2,404 to 5,234 s each on 4 vCPUs (AMD EPYC, Intel Xeon).", "r²SCAN relaxation, 128 runs (160 atoms): 104 to 851 s each on 16 vCPUs (AMD EPYC, Intel Xeon).", "HSE06 single point, 4 runs (160 atoms): 372 to 573 s each on 16 vCPUs (AMD EPYC, Intel Xeon)."]}